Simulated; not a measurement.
{"formula": "C17H22O5S", "space_group": "P1", "property": "electric field gradients and quadrupole couplings", "method": {"name": "r²SCAN+rVV10", "program": "dft", "known_error": "In our tests on 74 crystals, 83 quadrupole couplings of various elements lay typically 10% from the measured ones, and within 25% four times in five, though small ones can be far off."}, "notes": ["The gradients are for atoms at rest. Vzz is the tensor's principal value of largest size. A coupling is the size of eQVzz/h, for the isotope's tabulated quadrupole moment Q (Stone, IAEA, INDC(NDS)-0833, 2021). A site's number counts its element's sites in the structure's order.", "Our tests had no ²H. Where water or a CH₃, NH₃ or NH₄ group turns, a measured coupling is an average, and can be far smaller.", "The remaining notes are on the crystal's structure and ground state.", "In a crystal of molecules, the gap in r²SCAN+rVV10 was typically 35 to 45% narrower than by G₀W₀ in our tests."], "caution": "Some of these results are doubtful; see the notes after them.", "values": {"sites": {"C1": {"Vzz_1e21_V_per_m2": 2.04, "asymmetry": 0.28}, "C2": {"Vzz_1e21_V_per_m2": -3.01, "asymmetry": 0.5}, "C3": {"Vzz_1e21_V_per_m2": 1.91, "asymmetry": 0.41}, "C4": {"Vzz_1e21_V_per_m2": -0.77, "asymmetry": 0.6}, "C5": {"Vzz_1e21_V_per_m2": 2.55, "asymmetry": 0.45}, "C6": {"Vzz_1e21_V_per_m2": 2.06, "asymmetry": 0.66}, "C7": {"Vzz_1e21_V_per_m2": -2.96, "asymmetry": 0.53}, "C8": {"Vzz_1e21_V_per_m2": -0.83, "asymmetry": 0.9}, "C9": {"Vzz_1e21_V_per_m2": 4.71, "asymmetry": 0.29}, "C10": {"Vzz_1e21_V_per_m2": 4.51, "asymmetry": 0.03}, "C11": {"Vzz_1e21_V_per_m2": 2.33, "asymmetry": 0.16}, "C12": {"Vzz_1e21_V_per_m2": 1.98, "asymmetry": 0.28}, "C13": {"Vzz_1e21_V_per_m2": -3.83, "asymmetry": 0.92}, "C14": {"Vzz_1e21_V_per_m2": 4.51, "asymmetry": 0.13}, "C15": {"Vzz_1e21_V_per_m2": 1.07, "asymmetry": 0.29}, "C16": {"Vzz_1e21_V_per_m2": 5.51, "asymmetry": 0.16}, "C17": {"Vzz_1e21_V_per_m2": -0.98, "asymmetry": 1.0}, "H1": {"Vzz_1e21_V_per_m2": 2.68, "asymmetry": 0.03, "isotope": "2H", "quadrupole_coupling_size_MHz": 0.185, "highest_NQR_line_MHz": 0.14}, "H2": {"Vzz_1e21_V_per_m2": 2.76, "asymmetry": 0.02, "isotope": "2H", "quadrupole_coupling_size_MHz": 0.191, "highest_NQR_line_MHz": 0.144}, "H3": {"Vzz_1e21_V_per_m2": 2.7, "asymmetry": 0.04, "isotope": "2H", "quadrupole_coupling_size_MHz": 0.187, "highest_NQR_line_MHz": 0.142}, "H4": {"Vzz_1e21_V_per_m2": 2.69, "asymmetry": 0.02, "isotope": "2H", "quadrupole_coupling_size_MHz": 0.186, "highest_NQR_line_MHz": 0.14}, "H5": {"Vzz_1e21_V_per_m2": 2.66, "asymmetry": 0.03, "isotope": "2H", "quadrupole_coupling_size_MHz": 0.184, "highest_NQR_line_MHz": 0.139}, "H6": {"Vzz_1e21_V_per_m2": 2.71, "asymmetry": 0.07, "isotope": "2H", "quadrupole_coupling_size_MHz": 0.187, "highest_NQR_line_MHz": 0.143}, "H7": {"Vzz_1e21_V_per_m2": 2.79, "asymmetry": 0.01, "isotope": "2H", "quadrupole_coupling_size_MHz": 0.193, "highest_NQR_line_MHz": 0.145}, "H8": {"Vzz_1e21_V_per_m2": 2.81, "asymmetry": 0.09, "isotope": "2H", "quadrupole_coupling_size_MHz": 0.194, "highest_NQR_line_MHz": 0.15}, "H9": {"Vzz_1e21_V_per_m2": 2.72, "asymmetry": 0.02, "isotope": "2H", "quadrupole_coupling_size_MHz": 0.188, "highest_NQR_line_MHz": 0.142}, "H10": {"Vzz_1e21_V_per_m2": 2.75, "asymmetry": 0.07, "isotope": "2H", "quadrupole_coupling_size_MHz": 0.19, "highest_NQR_line_MHz": 0.146}, "H11": {"Vzz_1e21_V_per_m2": 2.65, "asymmetry": 0.09, "isotope": "2H", "quadrupole_coupling_size_MHz": 0.183, "highest_NQR_line_MHz": 0.141}, "H12": {"Vzz_1e21_V_per_m2": 2.92, "asymmetry": 0.09, "isotope": "2H", "quadrupole_coupling_size_MHz": 0.202, "highest_NQR_line_MHz": 0.156}, "H13": {"Vzz_1e21_V_per_m2": 2.86, "asymmetry": 0.1, "isotope": "2H", "quadrupole_coupling_size_MHz": 0.198, "highest_NQR_line_MHz": 0.153}, "H14": {"Vzz_1e21_V_per_m2": 2.82, "asymmetry": 0.08, "isotope": "2H", "quadrupole_coupling_size_MHz": 0.195, "highest_NQR_line_MHz": 0.15}, "H15": {"Vzz_1e21_V_per_m2": 2.71, "asymmetry": 0.07, "isotope": "2H", "quadrupole_coupling_size_MHz": 0.187, "highest_NQR_line_MHz": 0.144}, "H16": {"Vzz_1e21_V_per_m2": 2.7, "asymmetry": 0.07, "isotope": "2H", "quadrupole_coupling_size_MHz": 0.186, "highest_NQR_line_MHz": 0.143}, "H17": {"Vzz_1e21_V_per_m2": 2.73, "asymmetry": 0.04, "isotope": "2H", "quadrupole_coupling_size_MHz": 0.189, "highest_NQR_line_MHz": 0.143}, "H18": {"Vzz_1e21_V_per_m2": 2.76, "asymmetry": 0.04, "isotope": "2H", "quadrupole_coupling_size_MHz": 0.191, "highest_NQR_line_MHz": 0.145}, "H19": {"Vzz_1e21_V_per_m2": 2.73, "asymmetry": 0.03, "isotope": "2H", "quadrupole_coupling_size_MHz": 0.189, "highest_NQR_line_MHz": 0.143}, "H20": {"Vzz_1e21_V_per_m2": 2.85, "asymmetry": 0.09, "isotope": "2H", "quadrupole_coupling_size_MHz": 0.197, "highest_NQR_line_MHz": 0.152}, "H21": {"Vzz_1e21_V_per_m2": 2.85, "asymmetry": 0.04, "isotope": "2H", "quadrupole_coupling_size_MHz": 0.197, "highest_NQR_line_MHz": 0.149}, "H22": {"Vzz_1e21_V_per_m2": 2.6, "asymmetry": 0.02, "isotope": "2H", "quadrupole_coupling_size_MHz": 0.179, "highest_NQR_line_MHz": 0.135}, "O1": {"Vzz_1e21_V_per_m2": 17.3, "asymmetry": 0.69, "Vzz_axis": "at 31° to its shortest bond (to C)", "isotope": "17O", "quadrupole_coupling_size_MHz": 10.7, "highest_NQR_line_MHz": 2.97}, "O2": {"Vzz_1e21_V_per_m2": 15.1, "asymmetry": 0.41, "Vzz_axis": "at 33° to its shortest bond (to C)", "isotope": "17O", "quadrupole_coupling_size_MHz": 9.37, "highest_NQR_line_MHz": 2.73}, "O3": {"Vzz_1e21_V_per_m2": -15.0, "asymmetry": 0.04, "Vzz_axis": "at 88° to its shortest bond (to C)", "isotope": "17O", "quadrupole_coupling_size_MHz": 9.3, "highest_NQR_line_MHz": 2.79}, "O4": {"Vzz_1e21_V_per_m2": -18.5, "asymmetry": 0.33, "Vzz_axis": "at 90° to its shortest bond (to C)", "isotope": "17O", "quadrupole_coupling_size_MHz": 11.4, "highest_NQR_line_MHz": 3.36}, "O5": {"Vzz_1e21_V_per_m2": 17.3, "asymmetry": 0.7, "Vzz_axis": "at 31° to its shortest bond (to C)", "isotope": "17O", "quadrupole_coupling_size_MHz": 10.7, "highest_NQR_line_MHz": 2.98}, "S": {"Vzz_1e21_V_per_m2": -26.7, "asymmetry": 0.63, "isotope": "33S", "quadrupole_coupling_size_MHz": 44.8, "highest_NQR_line_MHz": 23.9}}}, "structure": {"cell": {"a": 7.468, "b": 8.1, "c": 8.344, "alpha": 110.19, "beta": 100.9, "gamma": 115.61}, "sites": [["C", "1a", 0, 0, 0], ["C", "1a", -0.0017, 0.0728, 0.1761], ["C", "1a", 0.0566, 0.6261, 0.4395], ["C", "1a", 0.1102, 0.6673, 0.1113], ["C", "1a", 0.1949, 0.9852, 0.7859], ["C", "1a", 0.1962, 0.0615, 0.9778], ["C", "1a", 0.1953, 0.2033, 0.3352], ["C", "1a", 0.2216, 0.5836, 0.2036], ["C", "1a", 0.2632, 0.6686, 0.4091], ["C", "1a", 0.3711, 0.3788, 0.663], ["C", "1a", 0.3892, 0.1946, 0.1349], ["C", "1a", 0.3898, 0.2642, 0.3133], ["C", "1a", 0.6284, 0.9535, 0.5803], ["C", "1a", 0.6174, 0.9021, 0.0518], ["C", "1a", 0.7812, 0.1833, 0.6615], ["C", "1a", 0.9064, 0.6232, 0.1427], ["C", "1a", 0.9362, 0.7019, 0.3443], ["H", "1a", 0.0332, 0.873, 0.4122], ["H", "1a", 0.0736, 0.6024, 0.9628], ["H", "1a", 0.0856, 1.0028, 0.696], ["H", "1a", 0.1206, 0.4128, 0.1354], ["H", "1a", 0.2173, 0.8377, 0.1768], ["H", "1a", 0.3332, 0.6001, 0.4694], ["H", "1a", 0.3577, 0.0712, 0.792], ["H", "1a", 0.3246, 0.4045, 0.781], ["H", "1a", 0.3751, 0.623, 0.1885], ["H", "1a", 0.4466, 0.2893, 0.6592], ["H", "1a", 0.4859, 0.5289, 0.6761], ["H", "1a", 0.5418, 0.2478, 0.1191], ["H", "1a", 0.5425, 0.3695, 0.434], ["H", "1a", 0.494, 0.8977, 0.1043], ["H", "1a", 0.585, 0.7454, 0.9777], ["H", "1a", 0.6182, 0.9684, 0.9574], ["H", "1a", 0.7219, 0.2734, 0.7365], ["H", "1a", 0.8022, 0.2168, 0.5478], ["H", "1a", 0.7804, 0.654, 0.3548], ["H", "1a", 0.8505, 0.8956, 0.8766], ["H", "1a", 0.938, 0.2293, 0.7534], ["H", "1a", 0.9535, 0.4552, 0.3758], ["O", "1a", 0.1761, 0.2636, 0.501], ["O", "1a", 0.4196, 0.8932, 0.5052], ["O", "1a", 0.6829, 0.8322, 0.5785], ["O", "1a", 0.7295, 0.5289, 0.0163], ["O", "1a", 0.8174, 0.0311, 0.2109], ["S", "1a", 0.0923, 0.7058, 0.6823]], "relaxed_in": "r²SCAN+rVV10", "starting_structure": "a measured one from the Crystallography Open Database"}, "ground_state": {"method": "r²SCAN+rVV10", "program": "dft", "energy_above_hull_meV_per_atom": 178, "magnetic_order": "none"}, "notes_on_the_results": {"notes": ["By Löwdin's projections, O1's p orbital along the axis of Vzz holds 1.25 electrons, and the two across it 1.73 each on average; O4's p orbital along the axis of Vzz holds 1.86 electrons, and the two across it 1.44 each on average; O5's p orbital along the axis of Vzz holds 1.25 electrons, and the two across it 1.73 each on average. These counts move charge from anions to cations, so they compare only between sites with like neighbours, and to about 0.03 electron. In our tests such counts followed large changes of a gradient, but not always those of about 10%.", "Where the asymmetry is near 1, Vzz's sign and axis say little."]}, "run_times": {"this_property": ["r²SCAN+rVV10 single point with electric field gradients (45 atoms, 5×5×5 k-mesh): 32 s on 16 vCPUs (AMD EPYC).", "r²SCAN+rVV10 single point (45 atoms, 5×5×5 k-mesh): 52 s on 16 vCPUs (AMD EPYC).", "Together these used 22 vCPU-minutes."]}}